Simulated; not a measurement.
{"property": "core-level binding energies and their shifts (XPS)", "surface": "amorphous InGaZnO₄ with 6.9 OH per nm²", "species": "What this step leaves on the surface.", "step": "Co-reactant's ligand exchange, on amorphous InGaZnO₄ with 6.9 OH per nm²: first AlCl₃ monomer binds at O–H and loses Cl as HCl; and in this step H₂O replaces the grafted group's Cl with OH, releasing HCl", "equation": "O–AlCl₂* + H₂O → O–AlCl(OH)* + HCl", "notation": "A star marks what is bound to the surface. The atoms before a grafted atom count the surface's hydrogens that its ligands have taken, and it may be bonded to more.", "molecules": ["AlCl₃, aluminium trichloride", "H₂O, water", "HCl, hydrogen chloride"], "structure_from": "r²SCAN+rVV10 in our DFT code relaxed it, after a search with a learned potential. In that functional the step's energy is +0.24 eV, where a negative one is downhill. That doesn't show that the step occurs, and the product may have lower forms.", "series": ["Core levels after a step on several surfaces: first AlCl₃ monomer binds at X–H and loses Cl as HCl; and in this step H₂O replaces the grafted group's Cl with OH, releasing HCl, changing the surface", "Core levels after a step on amorphous InGaZnO₄ with 6.9 OH per nm²: first MCl₃ binds at O–H and loses Cl as HCl; and in this step H₂O replaces the grafted group's Cl with OH, releasing HCl, changing the central atom M", "Core levels after a step on amorphous InGaZnO₄ with 6.9 OH per nm²: first AlL₃ binds at O–H and loses L as HL; and in this step H₂O replaces the grafted group's L with OH, releasing HL, changing the ligand L"], "slab": "The slab was cut from a glass that the learned potential PET-MAD-S 1.6 quenched from the melt, and that r²SCAN+rVV10 relaxed to zero stress. Its lower part is held, and carries three split water molecules. That potential placed the water, and annealed the slab, and r²SCAN+rVV10 then chose among several forms. Here its cell has 56 O, 12 Zn, 12 In, 12 Ga, 14 H, Al and Cl in all, on 1.16 nm², which makes 0.86 of the added species per nm². This is one patch of 1.2 nm² of one glass, whose sites differ from each other and from other patches'. The clean face is metastable, as a rearranged form of a slab of 105 atoms lies about 0.4 eV lower in r²SCAN+rVV10.", "definition": "A binding energy is the energy that takes one electron out of that atom's core shell, with the other electrons relaxed and the nuclei held, as in the main line of an X-ray photoelectron spectrum (XPS). It counts from the clean face's vacuum level, with the substrate's own lines held where they are on the clean face, as spectra are aligned in practice. A measured spectrum counts from the sample's Fermi level, and so lies several eV lower, so it's the distances between the lines here, the substrate's included, that compare with one. A shift is this line less the other, so that a positive one is a higher binding energy. Its initial-state part is the change in the depth of the shell's Kohn–Sham level without a hole, and its final-state part is the rest, which is negative where the hole is better screened. Satellites, multiplets and vibrations are left out.", "method": "Plane-wave PAW DFT in VASP 6.6.1, in r²SCAN, HSE06 and PBEsol, all on that one structure, with a cutoff of 450 eV, real-space projectors, Gaussian smearing of 0.05 eV, the Γ point, and the Coulomb kernel cut off across the vacuum. The PAW files are O, Zn, In_d, Ga_d, H, Al_GW and Cl_GW. Each energy is the difference of two self-consistent total energies, with and without the hole (ΔSCF). The hole is spherical and has no spin, and the rest of the core is frozen. The runs have no spin. The electron leaves the slab. Our own classical correction turns the thin slab, with a hole in every cell, into a thick solid with one hole. It treats the hole as a charge in a layered dielectric (after Komsa and Pasquarello, Phys. Rev. Lett. 110, 095505, 2013), whose permittivity is the slab's own answer to a field in r²SCAN. With a hole the bands' fillings are held, with few or no empty bands, so VASP's warnings of too few bands and of their order are expected. The energy is minimised until a step gains under 3 meV, or for at most 16 steps (twice, if those still gain over 30), in PBEsol from the ground state's orbitals, and then in each other functional from the last one's. That aims at the state which grows out of the ground state, though where the hole pulls an empty level down, electrons can drift into it. Charges are Bader's, from critic2, and count the hole's own. They're only a rough guide to a shift, since a hole makes its atom's basin swell, and the border between two atoms of one element moves easily. So a species' gain of Bader electrons overstates what the hole draws from the slab, most of all where its atom is bonded to the surface. A bond here is a distance within about 0.4 Å of the sum of two covalent radii. For H that is 0.3 Å, so a line's fragment may be named without an H that bridges to the surface.", "scale": "The calculation gives only differences, so each functional is made to match one measured line of each element, which no shift depends on: Al 2p3/2 at 72.7 eV from the Fermi level in aluminium (as given by Preobrajenski et al., 2021), with HSE06 made to match r²SCAN on AlCl3 gas instead; O 1s at 539.9 eV in H2O gas (as given by Ozaki et al., 2016); Cl 2p3/2 at 207.39 eV in HCl gas (as given by Beach, 1985); Zn 2p3/2 at 1021.8 eV from the Fermi level in zinc (as given by the X-Ray Data Booklet), with HSE06 made to match r²SCAN on ZnMe2 gas instead; Ga 2p3/2 at 1116.4 eV from the Fermi level in gallium (as given by the X-Ray Data Booklet), with HSE06 made to match r²SCAN on GaMe3 gas instead; In 3d5/2 at 443.9 eV from the Fermi level in indium (as given by the X-Ray Data Booklet), with HSE06 made to match r²SCAN on InMe3 gas instead. ", "known_errors": "Our lab check was on OH, water and small molecules on oxides, half of them on TiO₂. r²SCAN missed 14 measured shifts between two lines of one element in one sample by 0.30 eV on average, or 11% of their mean size (HSE06 by 0.31 eV and PBEsol by 0.29 eV), and by 1.1 at most, and had the right sign in 14 of the 14 of 0.2 eV or more. It missed 4 distances between lines of unlike elements by 0.34 eV on average, or 0.16% (HSE06 by 0.26 eV and PBEsol by 0.53 eV), and by 0.5 at most. That met our own marks. It had no case like this one, with such a species on this sort of substrate, so these values' errors may be larger. The scale of Al, Zn, Ga and In is set in a metallic crystal, and carries over to other materials less well. On such scales r²SCAN's binding energies of gases were off from measurements by -0.1 to +0.1 eV for Sn, -1.2 to -0.3 eV for Ti, -1.1 to -0.3 eV for Cr, +0.3 to +0.4 eV for Fe and +0.2 to +0.9 eV for Co (at most 0.3%), and no other element was tested. A distance between such a line and another element's has that error too, and shifts between like compounds should be surer. On the molecules by which we chose the PAW files, r²SCAN's shifts differed on average from those of all-electron PySCF, whose whole core relaxes, by 0.15 eV for Al (6%; 6 molecules; 0.09 eV in the final-state part alone), 0.03 eV for O (2%; 8 molecules; 0.05 eV in the final-state part alone), 0.09 eV for Cl (3%; 7 molecules; 0.03 eV in the final-state part alone), 0.14 eV for Zn (6%; 3 molecules; 0.29 eV in the final-state part alone), 0.04 eV for Ga (2%; 4 molecules; 0.29 eV in the final-state part alone) and 0.04 eV for In (2%; 3 molecules; 0.08 eV in the final-state part alone). In tests on a few insulators and semiconductors, a line moved by 0.03 eV on average and 0.16 at most with the holes twice as far apart, at the same coverage (21 holes, in PBEsol); by 0.03 eV on average and 0.10 at most with a thicker slab (9 holes, in PBEsol); by 0.01 eV on average and 0.08 at most with a finer k-mesh (15 holes, in PBEsol); by 0.03 eV on average and 0.13 at most with a cutoff of 600 eV and exact projectors (9 holes, in r²SCAN). Between our thin slabs of one compound, the distance of the substrate's own lines from each other varies by up to about 0.4 eV (0.7 in SrTiO₃). No shift of a surface species from a free molecule was checked against measurements, and such a one also has the error of the face's vacuum level. The lines are for this coverage, and include the field of the species in the other cells. In three PBEsol tests outside metals, a quarter of the coverage moved a line by 0.14 to 0.37 eV, or 14 to 27% of the species' change to the vacuum level. A line also depends on its structure: bonds 0.02 Å shorter moved one molecule's Hf 4f by 0.22 eV.", "substrate": {"about": "Its own lines are of a hole on one atom near the clean slab's middle, which is only 5 Å under its outermost atoms, moved by their initial-state shifts to the mean of that element's atoms there.", "binding_energy_eV": {"In 3d5/2": {"r²SCAN": 448.97, "HSE06": 449.05, "PBEsol": 448.82}, "Ga 2p3/2": {"r²SCAN": 1121.72, "HSE06": 1121.84, "PBEsol": 1121.49}, "Zn 2p3/2": {"r²SCAN": 1025.85, "HSE06": 1025.97, "PBEsol": 1025.75}, "O 1s": {"r²SCAN": 534.55, "HSE06": 534.54, "PBEsol": 534.64}}, "standard_deviation_of_those_atoms'_levels_in_r²SCAN_eV": {"In": 0.35, "Ga": 0.36, "Zn": 0.21, "O": 0.43}, "electronic_permittivity_in_the_slab's_middle_in_r²SCAN": 4.0, "change_of_the_vacuum_level_from_the_clean_face's_in_r²SCAN_eV": 1.02}, "lines": [{"line": "Al 2p3/2", "atom": "Al1", "which_is": "Al in AlClHO, bonded to O and Cl, and to 2 O of the surface", "atoms_like_it_with_itself": 1, "bond_lengths_ang": {"O": [1.79], "Cl": [2.11], "surface O": [1.73, 1.8]}, "height_over_the_clean_face's_outermost_heavy_atom_ang": 0.6, "binding_energy_eV": {"r²SCAN": 78.57, "HSE06": 78.54, "PBEsol": 78.36}, "shifts": [{"from": "free AlCl3's Al bonded to 3 Cl", "eV": {"r²SCAN": -4.07, "HSE06": -4.1, "PBEsol": -4.05}, "initial-state_part_in_r²SCAN_eV": -3.11, "final-state_part_in_r²SCAN_eV": -0.96}], "in_r²SCAN": {"bader_charge_without_and_with_the_hole_e": [2.45, 2.85], "species'_gain_of_bader_electrons_with_the_hole": 0.33, "correction_for_the_hole's_images_already_included_eV": 2.99}}, {"line": "O 1s", "atom": "O2", "which_is": "O in AlClHO, bonded to H and Al, and to Zn of the surface", "atoms_like_it_with_itself": 1, "bond_lengths_ang": {"H": [0.96], "Al": [1.79], "surface Zn": [2.16]}, "height_over_the_clean_face's_outermost_heavy_atom_ang": -0.4, "binding_energy_eV": {"r²SCAN": 536.67, "HSE06": 536.65, "PBEsol": 536.62}, "shifts": [{"from": "the substrate's own line", "eV": {"r²SCAN": 2.13, "HSE06": 2.12, "PBEsol": 1.97}, "initial-state_part_in_r²SCAN_eV": 0.48, "final-state_part_in_r²SCAN_eV": 1.65}, {"from": "free H2O's O bonded to 2 H", "eV": {"r²SCAN": -3.23, "HSE06": -3.25, "PBEsol": -3.28}, "initial-state_part_in_r²SCAN_eV": -0.35, "final-state_part_in_r²SCAN_eV": -2.88}], "in_r²SCAN": {"bader_charge_without_and_with_the_hole_e": [-1.44, null], "species'_gain_of_bader_electrons_with_the_hole": 0.19, "correction_for_the_hole's_images_already_included_eV": 2.86}}, {"line": "Cl 2p3/2", "atom": "Cl3", "which_is": "Cl in AlClHO, bonded to Al", "atoms_like_it_with_itself": 1, "bond_lengths_ang": {"Al": [2.11]}, "height_over_the_clean_face's_outermost_heavy_atom_ang": 2.6, "binding_energy_eV": {"r²SCAN": 203.55, "HSE06": 203.57, "PBEsol": 203.55}, "shifts": [{"from": "free AlCl3's Cl bonded to Al", "eV": {"r²SCAN": -2.88, "HSE06": -2.86, "PBEsol": -2.89}, "initial-state_part_in_r²SCAN_eV": -2.04, "final-state_part_in_r²SCAN_eV": -0.84}], "in_r²SCAN": {"bader_charge_without_and_with_the_hole_e": [-0.83, 0.04], "species'_gain_of_bader_electrons_with_the_hole": 0.14, "correction_for_the_hole's_images_already_included_eV": 3.28}}, {"line": "O 1s", "atom": "O4", "which_is": "surface O bonded to H and In, and to Al of the species", "atoms_like_it_with_itself": 1, "bond_lengths_ang": {"H": [0.99], "In": [2.16], "species Al": [1.8]}, "hydrogen_bonds": ["donated to O, 1.77 Å from the H"], "height_over_the_clean_face's_outermost_heavy_atom_ang": 0.1, "binding_energy_eV": {"r²SCAN": 536.43, "HSE06": 536.45, "PBEsol": 536.39}, "shifts": [{"from": "the substrate's own line", "eV": {"r²SCAN": 1.88, "HSE06": 1.92, "PBEsol": 1.75}, "initial-state_part_in_r²SCAN_eV": 0.53, "final-state_part_in_r²SCAN_eV": 1.35}], "in_r²SCAN": {"bader_charge_without_and_with_the_hole_e": [-1.44, -0.86], "correction_for_the_hole's_images_already_included_eV": 2.83}}, {"line": "Zn 2p3/2", "atom": "Zn5", "which_is": "surface Zn bonded to 4 O, and to O of the species", "atoms_like_it_with_itself": 1, "bond_lengths_ang": {"O": [1.95, 2.01, 2.06, 2.11], "species O": [2.16]}, "height_over_the_clean_face's_outermost_heavy_atom_ang": -2.4, "binding_energy_eV": {"r²SCAN": 1025.74, "HSE06": 1025.85, "PBEsol": 1025.63}, "shifts": [{"from": "the substrate's own line", "eV": {"r²SCAN": -0.1, "HSE06": -0.12, "PBEsol": -0.12}, "initial-state_part_in_r²SCAN_eV": -0.46, "final-state_part_in_r²SCAN_eV": 0.36}], "in_r²SCAN": {"bader_charge_without_and_with_the_hole_e": [1.35, 1.96], "correction_for_the_hole's_images_already_included_eV": 2.6}}, {"line": "O 1s", "atom": "O6", "which_is": "surface O bonded to 2 Zn, and to Al of the species", "atoms_like_it_with_itself": 1, "bond_lengths_ang": {"Zn": [1.93, 1.94], "species Al": [1.73]}, "height_over_the_clean_face's_outermost_heavy_atom_ang": -0.2, "binding_energy_eV": {"r²SCAN": 534.78, "HSE06": 534.74, "PBEsol": 534.91}, "shifts": [{"from": "the substrate's own line", "eV": {"r²SCAN": 0.24, "HSE06": 0.2, "PBEsol": 0.26}, "initial-state_part_in_r²SCAN_eV": -0.51, "final-state_part_in_r²SCAN_eV": 0.75}], "in_r²SCAN": {"bader_charge_without_and_with_the_hole_e": [-1.43, -0.84], "correction_for_the_hole's_images_already_included_eV": 2.82}}], "agreement_of_the_functionals": {"shifts_whose_sign_they_agree_on": 7, "shifts_whose_sign_they_disagree_on": 0, "their_mean_span": "0.08 eV, or 4% of the shifts' mean size"}, "clean_face's_top_atoms'_binding_energies_in_r²SCAN_eV": ["O bonded to H, Ga and In, 2.7 Å deep: 535.99", "O bonded to H, Ga and In, 0.3 Å deep: 537.20", "Zn bonded to 4 O, 1.8 Å deep: 1026.25", "O bonded to H and Ga, 0.0 Å deep: 536.09", "O bonded to H and Ga, 0.4 Å deep: 536.46", "O bonded to H and 2 Zn, 1.8 Å deep: 536.45", "O bonded to H, In and Zn, 0.5 Å deep: 535.83"], "structure": {"about": "In Å, with z along the outward normal. The atoms with lines are numbered, and the rest of the species and the slab's nearest atoms follow.", "cell_ang": [[10.829, 0.0, 0.0], [0.318, 10.751, 0.0], [0.0, 0.0, 25.0]], "atoms": ["Al1 0.00 0.00 0.00", "O2 1.51 -0.27 -0.92", "Cl3 0.36 -0.32 2.05", "O4 -0.17 1.73 -0.47", "Zn5 1.17 -0.92 -2.95", "O6 -1.33 -0.84 -0.73", "H 2.28 -0.66 -0.51", "H -0.96 1.87 -1.03", "Zn -1.31 -2.55 -1.61", "Zn -2.07 -0.10 -2.36", "O 1.13 0.97 -3.40", "O 2.18 -2.59 -2.46", "O -0.77 -1.54 -3.26", "O 2.28 -0.97 -4.75", "In 1.25 2.41 -1.96", "H 2.69 -2.53 -1.64", "O -1.68 1.76 -2.65", "H 0.55 4.37 -0.15", "H 5.01 -1.05 -0.56", "O 4.80 -1.70 -1.23", "O 0.94 4.31 -1.03", "H 1.08 -3.79 -2.96", "Zn 3.41 -2.51 -3.97", "Ga 2.49 0.84 -5.23", "O -3.27 -3.03 -2.16", "Ga -1.26 -1.78 -5.00", "Zn 1.70 -2.13 -6.12", "O -3.86 -0.34 -3.03", "O -1.22 -4.38 -1.12", "In -0.50 1.81 -4.54"]}, "run_times": ["the ground state of a slab in VASP, in PBEsol and then r²SCAN and then HSE06, with its answer to a field (108 atoms): 1,277 s on 16 vCPUs (AMD EPYC).", "a core hole of a slab in VASP, in PBEsol and then r²SCAN and then HSE06, 6 runs (108 atoms): 875 to 1,320 s each on 16 vCPUs (AMD EPYC, Intel Xeon)."]}